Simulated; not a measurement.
{"formula": "Cu2HgSnTe3Se", "space_group": "Cm", "property": "Seebeck coefficient against doping and temperature", "of": {"carriers": "holes"}, "method": {"name": "Boltzmann equation at a constant relaxation time, on HSE06's bands with spin–orbit coupling, as our own script fitted them to its levels and r²SCAN's", "program": "The DFT code and BoltzTraP2 26.3.1", "known_error": "In our tests on five undoped semimetals at 300 K, it had the wrong sign in two, and missed the measured coefficients by 8 to 79 μV/K, while it gave another, Fe₂VAl, a false gap of about 1 eV. In later tests with the DFT code on ScAs and WSi₂, whose bands overlap by over 1 eV, it had the right signs, and missed their small coefficients by up to 7 μV/K. Our only test on a doped crystal whose bands overlap by over 0.1 eV in r²SCAN was Cu₃SbSe₄, which is really a semiconductor, and there it missed measured coefficients by up to 370 μV/K."}, "notes": ["BoltzTraP2 interpolated the bands from 571 k-points that symmetry leaves distinct, and misses further points near the edges by about 2 meV.", "The undoped values hang on the gap, and the coefficient above all on the assumption that electrons and holes have the same relaxation time.", "Each mass is that of one parabolic band with as many holes and the same conductivity or Seebeck coefficient. Those are of the holes alone, and count the undoped crystal's own among them.", "The values without an axis are for grains of all orientations side by side. In so low a symmetry the axes are the conductivity's principal ones, which are found anew at each doping and temperature.", "While one sign of carrier conducts, the coefficient depends on how the relaxation time changes with energy, and not on its length. The second set of values has scattering in proportion to the density of states, which in doped crystals missed measurements by more, nearly always falling short, and sometimes had the wrong sign.", "Doping only moves the Fermi level in the static crystal's bands, which is crude at 10²¹ per cm³. Phonon drag and polarons are left out, and whether the crystal can be so doped or so heated isn't calculated.", "The remaining notes are on the crystal's structure and ground state.", "r²SCAN+rVV10 puts Cu's and Ag's filled d levels too high, so such a compound's gap is typically 0.6 to 1.1 eV too narrow, and can close."], "caution": "Some of these results are doubtful; see the notes after them.", "structure": {"cell": {"a": 8.655, "b": 8.669, "c": 7.407, "beta": 125.39}, "sites": [["Cu", "4b", 0, 0.2369, 0], ["Hg", "2a", 0.4895, 0, 0.4827], ["Sn", "2a", 0.0054, 0, 0.4811], ["Te", "2a", 0.6091, 0, 0.2001], ["Te", "4b", 0.1389, 0.2472, 0.775], ["Se", "2a", 0.1045, 0, 0.2092]], "relaxed_in": "r²SCAN+rVV10", "starting_structure": "a calculated one from the Open Quantum Materials Database"}, "values": {"net_doping_per_cm3": [1e+18, 1e+19, 1e+20, 1e+21], "seebeck_coefficient_microvolt_per_K": {"300 K": [328, 206, 88, 32], "600 K": [-68, 216, 164, 65], "900 K": [-85, 26, 211, 95]}, "seebeck_coefficient_with_scattering_by_density_of_states_microvolt_per_K": {"300 K": [146, 112, 36, 9], "600 K": [-191, -43, 77, 20], "900 K": [-154, -150, 54, 32]}, "seebeck_coefficient_by_axis_microvolt_per_K": {"best conducting": {"300 K": [333, 199, 81, 31], "600 K": [-62, 222, 157, 61], "900 K": [-90, 27, 205, 90]}, "second": {"300 K": [328, 219, 96, 32], "600 K": [-57, 217, 170, 65], "900 K": [-69, 37, 213, 96]}, "third": {"300 K": [318, 205, 88, 34], "600 K": [-88, 205, 168, 69], "900 K": [-96, 12, 216, 100]}}, "conductivity_over_relaxation_time_1e18_per_ohm_m_s": {"300 K": [0.073, 0.62, 5.0, 44], "600 K": [0.48, 0.65, 4.7, 42], "900 K": [1.6, 1.5, 4.7, 40]}, "conductivity_over_relaxation_time_by_axis_1e18_per_ohm_m_s": {"best conducting": {"300 K": [0.099, 0.84, 6.1, 50], "600 K": [0.56, 0.8, 5.7, 48], "900 K": [1.9, 1.7, 5.5, 45]}, "second": {"300 K": [0.061, 0.53, 4.7, 42], "600 K": [0.46, 0.61, 4.6, 41], "900 K": [1.5, 1.4, 4.6, 40]}, "third": {"300 K": [0.06, 0.5, 4.0, 39], "600 K": [0.43, 0.54, 3.8, 38], "900 K": [1.4, 1.3, 3.9, 36]}}, "undoped_seebeck_coefficient_microvolt_per_K": {"300 K": -145, "600 K": -113, "900 K": -95}, "undoped_seebeck_coefficient_with_scattering_by_density_of_states_microvolt_per_K": {"300 K": -273, "600 K": -193, "900 K": -153}, "undoped_seebeck_coefficient_by_axis_microvolt_per_K": {"best conducting": {"300 K": -118, "600 K": -111, "900 K": -100}, "second": {"300 K": -156, "600 K": -100, "900 K": -80}, "third": {"300 K": -170, "600 K": -130, "900 K": -105}}, "undoped_conductivity_over_relaxation_time_1e18_per_ohm_m_s": {"300 K": 0.037, "600 K": 0.52, "900 K": 1.6}, "undoped_conductivity_over_relaxation_time_by_axis_1e18_per_ohm_m_s": {"best conducting": {"300 K": 0.044, "600 K": 0.6, "900 K": 1.9}, "second": {"300 K": 0.035, "600 K": 0.49, "900 K": 1.6}, "third": {"300 K": 0.033, "600 K": 0.46, "900 K": 1.5}}, "undoped_carriers_of_each_sign_per_cm3": {"300 K": 1.6e+17, "600 K": 2.4e+18, "900 K": 8.5e+18}, "fermi_level_below_the_valence_band_top_eV": {"300 K": [-0.04, 0.03, 0.14, 0.44], "600 K": [-0.1, -0.04, 0.12, 0.43], "900 K": [-0.14, -0.1, 0.07, 0.41]}, "conductivity_mass_in_electron_masses": {"300 K": [0.42, 0.45, 0.57, 0.65], "600 K": [0.53, 0.54, 0.6, 0.67], "900 K": [0.59, 0.59, 0.62, 0.7]}, "seebeck_mass_in_electron_masses": {"300 K": [0.43, 0.47, 0.67, 1.1], "600 K": [0.61, 0.63, 0.76, 1.1], "900 K": [0.77, 0.78, 0.86, 1.1]}, "highest_power_factor_over_relaxation_time_1e10_W_per_m_K2_s": {"300 K": 5.6, "600 K": 19, "900 K": 36}, "doping_at_that_power_factor_per_cm3": {"300 K": 5e+20, "600 K": 6e+20, "900 K": 8e+20}, "seebeck_coefficient_at_that_power_factor_microvolt_per_K": {"300 K": 49, "600 K": 85, "900 K": 104}, "with_a_coefficient_of_at_least_100_microvolt_per_K": {"highest_power_factor_over_relaxation_time_1e10_W_per_m_K2_s": {"300 K": 3.8, "600 K": 18}, "doping_at_that_power_factor_per_cm3": {"300 K": 7e+19, "600 K": 4e+20}, "seebeck_coefficient_at_that_power_factor_microvolt_per_K": {"300 K": 100, "600 K": 100}}, "gap_of_these_bands_eV": 0.15}, "ground_state": {"method": "r²SCAN+rVV10", "program": "dft", "energy_above_hull_meV_per_atom": 16, "magnetic_order": "none"}, "notes_on_the_results": {"notes": ["The bands are r²SCAN's, corrected by a fit to HSE06's own levels at 50 k-points. Near the edges the fit misses a point that is left out of it by about 18 meV, on average.", "The bands have a gap of 0.15 eV, against an overlap of 0.28 eV in r²SCAN with spin–orbit coupling. HSE06 was made self-consistent on a thin k-mesh, which can widen a narrow gap by about 0.05 eV.", "Within 0.3 eV of their top, the valence bands have maxima at a point near k = (0.01, 0.04, −0.02) (one valley, with one spin). Here k is in the reciprocal axes of the conventional cell. Valleys with a barrier of under 15 meV between them count as one. Where the coupling parts the spins, a valley that is named for a point may lie beside it.", "If the real crystal has a gap, even HSE06 may leave it too narrow or closed, since the structure was relaxed without one, which can move the bonds that set it.", "The undoped crystal's own electrons and holes change the coefficient by 10 μV/K or more up to 10¹⁸ per cm³ at 300 K, up to 10¹⁹ at 600 K and up to 10²⁰ at 900 K, and the second set's often at heavier doping and lower temperature too. Those values, of which some even have their sign reversed, hang on the gap, and on giving electrons and holes the same relaxation time.", "The highest power factor is sought among the dopings of 10¹⁷ to 10²¹ per cm³ that give the coefficient the carriers' own sign, and leave the Fermi level within 0.5 eV of the gap. At 300 and 600 K its coefficient is under 100 μV/K in size, so the carriers' own conduction of heat would leave a poor thermoelectric."]}, "run_times": {"this_property": ["r²SCAN single point (8 atoms, 45 k-points): 14 s on 4 vCPUs (AMD EPYC).", "r²SCAN single point (8 atoms, 384 k-points): 22 s on 16 vCPUs (AMD EPYC).", "r²SCAN single point with band energies (8 atoms, 200 k-points, bands at 303 k-points): 37 s on 16 vCPUs (AMD EPYC).", "r²SCAN single point with band energies, 2 runs (8 atoms, 200 k-points): 31 s (bands at 9 k-points) and 33 s (bands at 14 k-points) on 4 vCPUs (AMD EPYC).", "r²SCAN+SOC single point with band energies, 14 runs (8 atoms, 245 k-points): from 48 s (bands at 3 k-points) to 93 s (bands at 86 k-points) on 16 vCPUs (AMD EPYC), summing to 17 min.", "Gaussian-process model of a hybrid's correction to the bands, 4 runs: 3 to 6 s each on 4 vCPUs (AMD EPYC), summing to 18 s.", "HSE06+SOC single point with band energies, 3 runs (8 atoms, 16 k-points, light settings): from 4.3 min (bands at 12 k-points) to 4.4 min (bands at 18 k-points) on 16 vCPUs (AMD EPYC), summing to 13 min.", "BoltzTraP2, band interpolation and Boltzmann transport (8 atoms, 8 bands, 571 irreducible k-points): 35 s on 4 vCPUs (AMD EPYC).", "BoltzTraP2, band interpolation and search for valleys (8 atoms, 8 bands, 571 irreducible k-points): 34 s on 4 vCPUs (AMD EPYC).", "Together these used 8.5 vCPU-hours."]}}